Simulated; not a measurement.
{"formula": "AgZnFeF6", "space_group": "P-31c", "property": "band gap and magnetic moments under pressure", "method": {"name": "r²SCAN+U (U = 2.5 eV on Fe), from cells of slightly less and more volume with the shape and atoms relaxed, at 0 K", "program": "dft", "known_error": "In our tests of r²SCAN on nine mostly stiff crystals without moments, the gap's dE/d ln V was on average 1.0 eV from the measured one and its dE/dP 7 meV per GPa, though a soft crystal's error per GPa can be many times that, and those tests say nothing of a magnet's slopes."}, "notes": ["The remaining notes are on the crystal's structure and ground state.", "In our tests on five chlorides and bromides, the gap in r²SCAN with a U was up to 1.5 eV too narrow. We have tested no fluoride, whose gap may be several eV too narrow.", "r²SCAN+U can choose the wrong magnetic order, or give one to a crystal that really has none."], "caution": "Some of these results are doubtful; see the notes after them.", "structure": {"cell": {"a": 5.319, "c": 10.102}, "sites": [["Ag", "2b", 0, 0, 0], ["Zn", "2c", "1/3", "2/3", 0.25], ["Fe", "2d", "2/3", "1/3", 0.25], ["F", "12i", 0.0119, 0.3786, 0.6441]], "relaxed_in": "r²SCAN+U (U = 2.5 eV on Fe)", "starting_structure": "a calculated one from the Alexandria database"}, "values": {"gap_slope_with_pressure_meV_per_GPa": -90.9, "gap_slope_with_log_volume_eV": 4.14, "least_direct_gap_slope_with_log_volume_eV": null, "log_moment_slope_with_log_volume": 0.02, "hydrostatic_bulk_modulus_GPa": 45.5}, "ground_state": {"method": "r²SCAN+U", "program": "dft", "energy_above_hull_meV_per_atom": 31, "band_gap_eV": 1.9, "magnetic_order": "antiferromagnetic"}, "notes_on_the_results": {"notes": ["With 2% less and more volume (steps of 0.02 in ln V), and the shape and atoms relaxed, in the same magnetic order, the pressure changes by +0.94 and −0.88 GPa, which is a bulk modulus of 45.5 GPa. Each 1% of volume changes a by 0.06% and c by 0.89%.", "The r²SCAN+U gap changes by −79 meV when squeezed and by +86 meV when stretched, so dE/d ln V is 4.14 eV and dE/dP is −90.9 meV per GPa.", "The least direct gap changes by −77 meV when squeezed and by +85 meV when stretched. Those make no single slope. The squeezed side alone gives a dE/d ln V of 3.83 eV and the stretched side 4.27, and neither counts as a result.", "The integral of the spin density's size, which is 0.56 μB per atom, changes by −0.05% when squeezed and by +0.05% when stretched, so d ln m/d ln V is 0.02."]}, "run_times": {"this_property": ["r²SCAN+U relaxation in a fixed cell, 9 runs (36 atoms, 90 k-points, spin-polarised): from 37 s (1 step) to 71 s (4 steps) on 16 vCPUs (AMD EPYC), summing to 8.2 min.", "r²SCAN+U single point with band energies, 3 runs (36 atoms, 90 k-points, spin-polarised): from 57 s to 64 s (both of those: bands at 63 k-points) on 16 vCPUs (AMD EPYC), summing to 3.0 min.", "Together these used 3.0 vCPU-hours."]}}